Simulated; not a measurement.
{"reaction": "[SeO₄]²⁻ + 2 H⁺ + 2 e⁻ ⇌ [SeO₃]²⁻ + H₂O", "what": "Reduction of Se(VI) with only water's ligands, at a net charge of −2, to Se(IV), with a proton for each electron", "about": "An equilibrium in water at 25 °C and infinite dilution, of the sort that decides what wet etches, cleans and polishes dissolve and keep in solution. A complex here has one central atom, and is given in its lowest form found, with whatever number of bound waters that has. Ions and ligands are crossed to fill series, so many of these species would really precipitate, polymerise or react further, or form too slowly to be seen, and none of that is considered.", "series": ["Reduction of M(VI) with only water's ligands, at a net charge of −2, to M(IV), with a proton for each electron", "Reduction of Se(VI) with only water's ligands, at a net charge of q, to Se(IV), with a proton for each electron"], "method": {"solvent": "There are two models of the water, both inside a continuum. The fuller one gives each solute 12 explicit outer waters, beyond any that are bound to its centre. The other has no outer waters. The continuum has no hydrogen bonds, and hydrates small or highly charged ions too weakly, so without outer waters a reaction that neutralises charge is often too favourable by many powers of ten.", "structures": "The learned potential OrbMol-v2, with a cheap continuum and corrections from DFT, searched the number of bound waters, the donors, the protons' places, the shape and the conformation. The lowest forms were then relaxed in B3LYP-D4 by PySCF, in C-PCM water with SMD's radii, with def2-SVP on H to F, def2-TZVP on heavier atoms (less the main groups' f functions), and diffuse functions on N, chalcogens and halogens. They were ranked by their free energy in ωB97M-V, the main method, less 8 kJ/mol for each bound water, which is our estimate of its gain from outer waters. The lowest was given outer waters, as were any close second and any likely form with one or two more bound waters, which may last only among outer ones. The lowest of those was then taken, by that method and the potential's vibrations, or by DFT's own where those were in doubt. It's used in every method. The model with no outer waters uses the form from which that cluster was begun, which needn't be its own lowest. Except under its clusters, a species is described below as it is with no outer waters.", "outer_waters": "The learned potential searched about 250 arrangements of the outer waters on that form, and B3LYP-D4 relaxed the whole of the likeliest cluster in which the solute keeps its protons and ligands. Its vibrations are from one-sided differences of DFT's forces, less the potential's estimate of their anharmonic error. A solute X has the chemical potential of X(H₂O)₁₂, less that of (H₂O)₁₂ at a twelfth of the liquid's concentration. One minimum so stands for the liquid's many arrangements. Bound waters may come off as it relaxes, which leaves more than 12 outer ones, and those further ones are subtracted at water's own chemical potential. The solute's conformation isn't searched again among the waters, so it may keep an inner hydrogen bond that they would really open. A free ligand, or an ion with only water's ligands, usually has the mean of two or three independent searches. Any CCSD(T) value with outer waters is ωB97M-V's, plus what CCSD(T) changes in the reaction without them, in which each proton is for this counted as H₃O⁺ less H₂O. There is none if a species has another form among the waters.", "free_energies": "All methods share the terms for nuclear motion: a rigid rotor with B3LYP-D4's unscaled harmonic vibrations, from differences of its forces, with Grimme's free-rotor entropy for modes under about 100 cm⁻¹. Small imaginary wavenumbers, which waters' nearly free turns often give, count as real. The terms include the spin's multiplicity and the symmetry number, which for a complex and its clusters is that of its donors on the nearest ideal polyhedron, halved if it's chiral and its ligand isn't. A linear complex has the whole molecule's, if that is larger. Other forms, conformers and orbital degeneracy aren't counted. Solutes are at 1 mol/L, and water is the pure liquid.", "energies": "Final energies are single points by PySCF, in the def2-TZVPD basis with density fitting, in SMD's continuum of water at 25 °C, with SMD18's radii for Br and I and at least 2 Å for each metal. Elements past Kr have def2's scalar-relativistic core potentials, and there is no other relativity, no spin–orbit coupling and no counterpoise correction. The second continuum is C-PCM, with 1.2 times the van der Waals radii (1.32 Å for H, and at least 2.4 Å for metals) and no surface tensions. The values in a vacuum are on the same structures. There most ions with two or more negative charges don't bind their last electrons, which only the basis holds in. CCSD(T) is a composite estimate of its basis limit in a vacuum, with ωB97M-V's solvation energy added: Hartree–Fock in quadruple zeta, MP2's correlation extrapolated from triple and quadruple zeta (both by PySCF), and Psi4's DLPNO-CCSD(T) less its local MP2 in triple zeta, with its normal cut-offs, but for a tight one on pairs and looser ones on triples. The bases are jun-cc-pV(n+d)Z for H, B to F and Al to Cl, cc-pwCVnZ for the d block, and aug-cc-pwCVnZ less its highest diffuse shell for the heavier p block, with core potentials from Cu on. The d block's outer cores and the heavier p block's d shells are correlated, and other cores are frozen. On 14 small reactions of ours, the local approximation was 0.014 eV (0.6% of their mean size) from canonical CCSD(T) on average, and at most 0.04 eV (3%), and bound every complex a little too weakly.", "water": "With outer waters, a water molecule's chemical potential is the step from (H₂O)₁₂ to (H₂O)₁₃, by the means of about 16 searches of each. Without them, it's that of one molecule in the continuum, at 55.34 mol/L.", "electrons": "The electron is at the standard hydrogen electrode, with H₂ gas at 1 bar calculated in the same method.", "properties": "Charges, spins and Wiberg's bond orders are of ωB97M-V's orbitals in SMD, in intrinsic atomic orbitals that are built on the free atoms' Hartree–Fock orbitals. The frontier levels are that calculation's too, where the lowest empty one is often a diffuse state, and the dipole is about the centre of mass.", "tests": "Of 464 species that were searched again with twice the starts, 13 came out over 14 kJ/mol lower with outer waters, which is 2.5 powers of ten in a constant, and 13 as much higher. The largest fall was 25 kJ/mol. Of 925 searches of outer waters on ions that had several, 1 ended over 25 kJ/mol above their middle one, or the lower of two. Such a stray is left out, but wouldn't be noticed in a complex with a ligand, which nearly always has only one. In 189 reactions with no outer waters, ωB97M-V/def2-QZVPPD was 2.9 kJ/mol from the main method on average (4.2% of their free energies' mean size). In 189 reactions with no outer waters, ωB97M-V by Psi4 was 0.9 kJ/mol from the main method on average (1.3% of their free energies' mean size).", "runs": "The runs below include those on rival forms, whose warnings needn't apply to the forms that are used."}, "results": [{"model": "with 12 outer waters", "equation": "[SeO₄]²⁻ + 2 H⁺ + 2 e⁻ ⇌ [SeO₃]²⁻ + H₂O", "known_error": "Against 76 potentials that were measured, or follow from measured constants, ωB97M-V's values with 12 outer waters were 0.20 V off on average (34% of their mean size), with a mean error of +0.12. The other methods' average misses were: PBE0-D3(BJ) 0.19, r²SCAN-D4 0.31, CCSD(T) 0.08 (on 12). Between like-charged cases that differ only in the ion or the ligand, the 104 changes were off by 35% of their measured mean size, and 96% of the 83 of 0.2 V or more had the right sign. Within one oxidation state, the 46 changes were off by 14% of their measured mean size, and 100% of the 35 of 0.2 V or more had the right sign. The check of ωB97M-V, whose marks were 0.3 V, 50% and 85%, was passed. For the 2 with this case's charges, the mean error was −0.12. For the 2 with this ion, the mean error was −0.12. For the 47 with only water's ligands, the mean error was +0.14, with a standard deviation of 0.27.", "scatter": "Independent searches of one solute's outer waters scatter by about 6 kJ/mol, which here is a standard deviation of about 0.02 in the value.", "standard potential against the hydrogen electrode, in V": {"ωB97M-V": 0.71, "PBE0-D3(BJ)": 0.72, "r²SCAN-D4": 0.67, "CCSD(T)": 0.81}, "agreement": "The 4 methods agree in sign, and span 0.14, or 20% of ωB97M-V's value. They share the structures and the model of the water, whose errors aren't in that spread."}, {"model": "with no outer waters", "equation": "[SeO₄]²⁻ + 2 H⁺ + 2 e⁻ ⇌ [SeO₃]²⁻ + H₂O", "known_error": "Against 76 potentials that were measured, or follow from measured constants, ωB97M-V's values with no outer waters were 0.47 V off on average (83% of their mean size), with a mean error of +0.43. The other methods' average misses were: PBE0-D3(BJ) 0.36, r²SCAN-D4 0.27, LC-ωPBE-D3(BJ) 0.44, CCSD(T) 0.29 (on 12). Between like-charged cases that differ only in the ion or the ligand, the 104 changes were off by 29% of their measured mean size, and 99% of the 83 of 0.2 V or more had the right sign. Within one oxidation state, the 46 changes were off by 18% of their measured mean size, and 100% of the 35 of 0.2 V or more had the right sign. The check of ωB97M-V, whose marks were 0.3 V, 50% and 85%, was missed. For the 2 with this case's charges, the mean error was −0.19. For the 2 with this ion, the mean error was −0.16. For the 47 with only water's ligands, the mean error was +0.43, with a standard deviation of 0.37.", "standard potential against the hydrogen electrode, in V": {"ωB97M-V": 0.61, "PBE0-D3(BJ)": 0.58, "r²SCAN-D4": 0.52, "LC-ωPBE-D3(BJ)": 0.55, "CCSD(T)": 0.7}, "agreement": "The 5 methods agree in sign, and span 0.18, or 30% of ωB97M-V's value. They share the structures and the model of the water, whose errors aren't in that spread.", "in_another_continuum": {"ωB97M-V in C-PCM": 0.52}}], "change_per_unit_of_pH_V": -0.059, "free_energy's_parts_kJ_per_mol, with H₂ as the reductant": {"ωB97M-V energy in a vacuum": -47.1, "ωB97M-V SMD solvation": -89.5, "B3LYP-D4 nuclear motion, with spin and symmetry": 19.6, "total with no outer waters": -117.0, "ωB97M-V change to the model with outer waters": -20.7, "total with 12 outer waters": -137.6}, "species": [{"species": "[SeO₄]²⁻", "spin": "singlet", "coordination_number": 4, "shape": "tetrahedral", "bonds_to_the_centre": [{"donor": "O", "B3LYP-D4_lengths_Å": [1.664, 1.664, 1.664, 1.664], "ωB97M-V_bond_orders": [0.96, 0.96, 0.96, 0.96]}], "ωB97M-V_charges_e": {"Se": 2.48, "O, on average": -1.12}, "ωB97M-V_levels_eV": {"highest filled": -9.831, "lowest empty": 0.981}, "ωB97M-V_dipole_D": 0.0, "ωB97M-V_SMD_solvation_energy_kJ_per_mol": -962.5, "CCSD_T1_diagnostic": 0.018, "B3LYP-D4_zero_point_energy_kJ_per_mol": 29.2, "B3LYP-D4_symmetric_stretch_of_the_bonds_to_the_centre_cm⁻¹": 792, "symmetry_number": 12, "searched": {"relaxations by the learned potential": 264, "constitutions ranked by DFT": 3, "forms that DFT began to relax": 1}, "B3LYP-D4_harmonic_wavenumbers_cm⁻¹": "295 295 360 360 361 792 808 808 809", "B3LYP-D4_atoms_Å": "Se 0.000 0.000 0.000; O -0.396 -0.196 1.604; O -1.107 -0.805 -0.947; O 1.520 -0.619 -0.275; O -0.017 1.620 -0.382", "its_clusters_with_outer_waters": [{"hydrogen_bonds_given_to_the_outer_waters": 0, "hydrogen_bonds_taken_from_them": 9, "ωB97M-V_charge_on_them_e": -0.58, "B3LYP-D4_bonds_to_the_centre_Å": {"O": [1.653, 1.659, 1.666, 1.67]}, "ωB97M-V_chemical_potential_less_that_with_no_outer_waters_kJ_per_mol": -20.1}, {"hydrogen_bonds_given_to_the_outer_waters": 0, "hydrogen_bonds_taken_from_them": 9, "ωB97M-V_charge_on_them_e": -0.57, "B3LYP-D4_bonds_to_the_centre_Å": {"O": [1.66, 1.66, 1.663, 1.67]}, "ωB97M-V_chemical_potential_less_that_with_no_outer_waters_kJ_per_mol": -13.7}, {"hydrogen_bonds_given_to_the_outer_waters": 0, "hydrogen_bonds_taken_from_them": 9, "ωB97M-V_charge_on_them_e": -0.59, "B3LYP-D4_bonds_to_the_centre_Å": {"O": [1.658, 1.659, 1.66, 1.671]}, "ωB97M-V_chemical_potential_less_that_with_no_outer_waters_kJ_per_mol": -16.4}], "the_first_cluster's_B3LYP-D4_atoms_Å": "Se 0.000 0.000 0.000; O -0.400 -0.429 1.560; O -0.652 -1.118 -1.055; O 1.650 0.002 -0.166; O -0.615 1.498 -0.330; O -0.200 -1.244 5.452; H -1.086 -1.553 5.695; H 0.042 -1.772 4.649; O 3.180 0.285 2.171; H 2.606 0.238 1.376; H 3.297 -0.651 2.429; O -2.735 -1.924 1.846; H -1.933 -1.354 1.806; H -3.149 -1.766 0.967; O -3.351 1.531 -0.638; H -2.365 1.545 -0.550; H -3.534 1.988 -1.473; O -1.105 -4.201 1.815; H -0.615 -4.084 0.965; H -1.780 -3.482 1.800; O 2.786 -2.565 -0.084; H 3.040 -2.646 0.860; H 2.405 -1.659 -0.149; O 0.577 -2.442 3.115; H 0.035 -3.193 2.770; H 0.331 -1.698 2.512; O 0.269 -3.682 -0.530; H -0.135 -2.811 -0.751; H 1.203 -3.432 -0.333; O -3.433 -1.264 -0.783; H -2.464 -1.322 -0.937; H -3.573 -0.291 -0.743; O 3.229 -2.513 2.678; H 2.270 -2.593 2.926; H 3.720 -3.081 3.291; O -0.367 1.120 3.873; H -0.365 0.686 2.992; H -0.329 0.363 4.496; O -1.379 -0.066 -3.516; H -1.101 -0.418 -2.639; H -2.218 0.383 -3.335"}, {"species": "[SeO₃]²⁻", "spin": "singlet", "coordination_number": 3, "shape": "trigonal pyramidal", "bonds_to_the_centre": [{"donor": "O", "B3LYP-D4_lengths_Å": [1.715, 1.715, 1.715], "ωB97M-V_bond_orders": [0.95, 0.95, 0.95]}], "ωB97M-V_charges_e": {"Se": 1.62, "O, on average": -1.21}, "ωB97M-V_levels_eV": {"highest filled": -8.349, "lowest empty": 1.382}, "ωB97M-V_dipole_D": 6.37, "ωB97M-V_SMD_solvation_energy_kJ_per_mol": -1021.2, "CCSD_T1_diagnostic": 0.0233, "B3LYP-D4_zero_point_energy_kJ_per_mol": 18.8, "B3LYP-D4_symmetric_stretch_of_the_bonds_to_the_centre_cm⁻¹": 755, "symmetry_number": 3, "searched": {"relaxations by the learned potential": 264, "constitutions ranked by DFT": 5, "forms that DFT began to relax": 6}, "B3LYP-D4_harmonic_wavenumbers_cm⁻¹": "315 318 378 684 685 755", "B3LYP-D4_atoms_Å": "Se 0.000 0.000 0.000; O -1.142 -1.238 0.325; O 0.390 0.589 1.563; O -0.964 1.256 -0.659", "its_clusters_with_outer_waters": [{"hydrogen_bonds_given_to_the_outer_waters": 0, "hydrogen_bonds_taken_from_them": 8, "ωB97M-V_charge_on_them_e": -0.73, "B3LYP-D4_bonds_to_the_centre_Å": {"O": [1.712, 1.718, 1.722]}, "ωB97M-V_chemical_potential_less_that_with_no_outer_waters_kJ_per_mol": -46.1}, {"hydrogen_bonds_given_to_the_outer_waters": 0, "hydrogen_bonds_taken_from_them": 8, "ωB97M-V_charge_on_them_e": -0.74, "B3LYP-D4_bonds_to_the_centre_Å": {"O": [1.71, 1.722, 1.724]}, "ωB97M-V_chemical_potential_less_that_with_no_outer_waters_kJ_per_mol": -45.7}, {"hydrogen_bonds_given_to_the_outer_waters": 0, "hydrogen_bonds_taken_from_them": 8, "ωB97M-V_charge_on_them_e": -0.74, "B3LYP-D4_bonds_to_the_centre_Å": {"O": [1.71, 1.722, 1.726]}, "ωB97M-V_chemical_potential_less_that_with_no_outer_waters_kJ_per_mol": -47.6}], "the_first_cluster's_B3LYP-D4_atoms_Å": "Se 0.000 0.000 0.000; O -0.141 -1.704 -0.162; O 1.163 0.130 1.263; O -1.451 0.417 0.808; O -0.809 -2.967 2.191; H -0.148 -2.548 2.781; H -0.630 -2.524 1.324; O 3.791 -1.958 2.259; H 3.939 -1.060 1.882; H 2.991 -1.841 2.819; O 1.009 2.140 3.010; H 0.158 2.579 2.782; H 1.056 1.398 2.341; O 2.272 -3.028 0.121; H 1.426 -2.514 0.093; H 2.801 -2.646 0.857; O 0.273 -2.391 -2.797; H 0.071 -2.142 -1.860; H 1.248 -2.487 -2.799; O 3.802 0.563 1.044; H 3.891 1.338 1.640; H 2.819 0.420 1.002; O -1.513 2.805 2.059; H -1.486 1.941 1.559; H -1.546 3.489 1.374; O 3.654 2.845 2.748; H 4.054 2.718 3.621; H 2.686 2.706 2.890; O 0.931 0.597 5.265; H 0.953 1.233 4.505; H 1.721 0.801 5.787; O -3.473 1.221 -0.792; H -2.714 0.923 -0.220; H -3.678 2.113 -0.477; O 1.287 -1.481 3.397; H 1.184 -0.858 4.150; H 1.176 -0.901 2.592; O 3.111 -2.614 -2.420; H 3.493 -3.443 -2.746; H 2.901 -2.786 -1.464"}], "run_times": ["a search by a learned potential (OrbMol-v2, with a cheap continuum), with single points by B3LYP-D4 in C-PCM water in PySCF, 3 runs (3 to 8 atoms): 18 to 63 s each on 8 vCPUs (AMD EPYC).", "relaxation of the likeliest forms by B3LYP-D4 in C-PCM water, in PySCF, 4 runs (3 to 7 atoms): 17 to 80 s each on 4 vCPUs (AMD EPYC).", "a search by a learned potential (OrbMol-v2, with a cheap continuum), with single points and forces by B3LYP-D4 in C-PCM water in PySCF, 2 runs (7 to 8 atoms): 59 to 86 s each on 8 vCPUs (AMD EPYC).", "vibrations by B3LYP-D4 in C-PCM water, in PySCF, 4 runs (2 to 5 atoms): 5 to 44 s each on 4 vCPUs (AMD EPYC).", "def2-TZVPD single points in PySCF, in four functionals in SMD water, and in ωB97M-V also in C-PCM and a vacuum, 4 runs (2 to 5 atoms): 5 to 87 s each on 4 vCPUs (AMD EPYC).", "a search of outer waters by a learned potential (OrbMol-v2, with a cheap continuum), 6 runs (40 to 41 atoms): 417 to 664 s each on 32 vCPUs (AMD EPYC, Intel Xeon).", "relaxation with outer waters by B3LYP-D4 in C-PCM water, in PySCF, 6 runs (40 to 41 atoms): 500 to 980 s each on 16 vCPUs (AMD EPYC, Intel Xeon).", "vibrations with outer waters by B3LYP-D4 in C-PCM water, in PySCF, 6 runs (40 to 41 atoms): 1,360 to 2,016 s each on 32 vCPUs (AMD EPYC, Intel Xeon).", "def2-TZVPD single points in PySCF, in three functionals in SMD water, 6 runs (40 to 41 atoms): 471 to 561 s each on 16 vCPUs (AMD EPYC, Intel Xeon).", "a search for forms with more bound waters by a learned potential (OrbMol-v2, with a cheap continuum), with single points by B3LYP-D4 in C-PCM water in PySCF (7 atoms): 24 s on 8 vCPUs (AMD EPYC).", "relaxation by B3LYP-D4 in C-PCM water, in PySCF (2 atoms): 17 s on 4 vCPUs (AMD EPYC)."]}